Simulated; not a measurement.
{"formula": "Rb4Pu3HfS8", "space_group": "R-3m", "property": "relaxed structure and formation energy", "method": {"name": "r²SCAN+rVV10", "program": "dft", "known_error": "On compounds of Pa to Cm in our tests, with or without rVV10, it missed over 50 measured formation enthalpies by 0.07 to 0.08 eV per atom and 147 volumes by 2.2% on average."}, "notes": ["A learned potential took the relaxation's first steps, and DFT finished it. No distortion of lower symmetry was looked for, except any that an order of spins or orbitals brings, so the crystal may be unstable against one.", "The values with spin–orbit coupling rest on a further run, with no atom moved and the spins started along c. All the others leave it out. With Pa to Cm we haven't tested the coupling's effect on the formation energy against measurement, and it can differ much between functionals and between programs.", "The hull is built from a list of measured and predicted phases of these elements, in the same method. Most of those were relaxed by a learned potential and then loosely by DFT, which in a few left the potential's cell as it was.", "In our tests the cohesive energies of 22 transition metals missed by 0.4 eV per atom on average, and a compound carries its elements' errors in proportion.", "In our tests the cohesive energies of Th to Cm missed by up to 1 eV per atom.", "The density takes Pu's mass number as 244.", "The states at the Fermi level are averaged over about 0.1 eV.", "A label such as Rb1 counts that element's sites, in the structure's order.", "Our list of phases has no other structure of this formula, so none was compared.", "A partly filled 5f shell has several states in r²SCAN, and a calculation can end in one that is up to 0.1 eV per atom above the lowest, with another gap and another ranking of the magnetic orders. In our tests, r²SCAN's volumes for metals with moments on plutonium ran from 6% too small to 10% too large.", "The moments on plutonium are the spins alone, without the orbital moment, which opposes the spin and is usually as large or larger. The real moments on plutonium, and their order, may be quite different, and in many such metals they vanish. With five 5f electrons plutonium's real moment is about 1 μB at most, and with six it is zero, so a larger spin here doesn't mean a larger real moment.", "Plutonium has no stable isotope, so this crystal is radioactive.", "DFT can miss strong correlation in the 5f bands of plutonium, so the real states at the Fermi level may be quite different.", "r²SCAN+rVV10 can give a metal moments that are too large, or that the real one lacks, and can choose the wrong order."], "caution": "Some of these results are doubtful; see the notes after them.", "structure": {"cell": {"a": 8.142, "c": 22.721}, "sites": [["Rb", "3a", 0, 0, 0], ["Rb", "9e", 0.5, 0, 0], ["Pu", "9d", 0.5, 0, 0.5], ["Hf", "3b", 0, 0, 0.5], ["S", "6c", 0, 0, 0.2337], ["S", "18h", 0.154, 0.846, 0.5633]], "relaxed_in": "r²SCAN+rVV10", "before_relaxation": {"source": "a calculated one from the Alexandria database", "space_group": "R-3m", "cell": {"a": 8.129, "c": 22.97}, "sites": [["Rb", "3a", 0, 0, 0], ["Rb", "9e", 0.5, 0, 0], ["Pu", "9d", 0.5, 0, 0.5], ["Hf", "3b", 0, 0, 0.5], ["S", "6c", 0, 0, 0.2309], ["S", "18h", 0.1557, 0.8443, 0.5626]]}}, "values": {"formation_energy_eV_per_atom": -1.883, "energy_above_hull_meV_per_atom": 16, "cohesive_energy_eV_per_atom": 4.74, "band_gap_eV": 0.0, "states_at_fermi_level_per_eV_per_atom": 0.53, "unenhanced_sommerfeld_coefficient_mJ_per_K2_per_mol_of_atoms": 1.25, "density_g_per_cm3": 5.76, "volume_Å3_per_atom": 27.17, "magnetic_order": "ferromagnetic", "kind_of_order_is_decided_in_this_method": false, "net_moment_μB_per_formula_unit": 16.0, "formation_energy_with_spin_orbit_eV_per_atom": -1.863, "band_gap_with_spin_orbit_eV": 0.0, "states_at_fermi_level_with_spin_orbit_per_eV_per_atom": 0.79, "dimensions_of_bonding": 3, "is_polar": false, "nearest_neighbours_Å": {"Hf–S": 2.6, "Pu–S": 2.8, "Rb–S": 3.26}, "neighbours": {"Rb1": "6 S at 3.45 Å [RbS₆ octahedron, angles 79 to 101°]", "Rb2": "6 S at 3.26 Å", "Pu": "6 S (2 at 2.80 and 4 at 2.84 Å) [PuS₆ octahedron, angles 79 to 101°]", "Hf": "6 S at 2.60 Å [HfS₆ octahedron]", "S1": "3 Pu at 2.80 Å and 3 Rb at 3.26 Å", "S2": "1 Hf at 2.60 Å, 2 Pu at 2.84 Å and 3 Rb (2 at 3.26 and 1 at 3.45 Å)"}, "lowest_mixture_of_other_formulas": [{"formula": "RbPuS2", "space_group": "R-3m", "share_of_atoms": 0.5, "formation_energy_eV_per_atom": -1.953, "structure_is_by_analogy": true}, {"formula": "Rb2HfS3", "space_group": "Pnma", "share_of_atoms": 0.375, "formation_energy_eV_per_atom": -1.735, "structure_is_from": "Alexandria"}, {"formula": "PuS", "space_group": "R-3m", "share_of_atoms": 0.125, "formation_energy_eV_per_atom": -2.178, "structure_is_from": "the Materials Project"}], "energy_above_that_mixture_meV_per_atom": 16}, "notes_on_the_results": {"notes": ["Through its 6 S, Pu shares edges with 4 Pu and 2 Hf. Through its 6 S, Hf shares edges with 6 Pu. That count leaves out Rb.", "The formation energy is relative to bcc Rb, distorted δ-Pu (not its usual form, antiferromagnetic in r²SCAN+rVV10, unlike the real metal), hcp Hf and orthorhombic S₈.", "The magnetic order is undecided, since the lowest states are too close to rank with confidence.", "Spin–orbit coupling's change in the states at the Fermi level is so large that it may come from a sharp peak in the density of states, and is then unreliable."]}, "run_times": {"relaxation_and_ground_state": ["The learned potential PET-OMat, first guess at the structure, which DFT may not use (16 atoms): 7 s on 4 vCPUs (Intel Xeon).", "r²SCAN+rVV10 single point (16 atoms, 25 k-points, spin-polarised): 2.4 min on 4 vCPUs (Intel Xeon).", "r²SCAN+rVV10 single point, 11 runs (spin-polarised): from 25 s (16 atoms, 100 k-points, light settings) to 18 min (64 atoms, 64 k-points, light settings) on 16 vCPUs (Intel Xeon), summing to 45 min.", "r²SCAN+rVV10 relaxation (16 atoms, 100 k-points, spin-polarised, 7 steps): 7.3 min on 16 vCPUs (Intel Xeon).", "r²SCAN+rVV10 single point with band energies, 2 runs (16 atoms, 8×8×8 k-mesh, spin-polarised): 2.9 min (bands at 65 k-points) and 3.0 min (bands at 3 k-points) on 16 vCPUs (Intel Xeon).", "r²SCAN+rVV10 single point with density of states (16 atoms, 4×4×4 k-mesh, 8×8×8 k-mesh for the density of states, spin-polarised): 76 s on 16 vCPUs (Intel Xeon).", "r²SCAN+rVV10+SOC single point with density of states (16 atoms, 4×4×4 k-mesh, 8×8×8 k-mesh for the density of states): 9.9 min on 16 vCPUs (Intel Xeon).", "Together these used 19 vCPU-hours."]}}